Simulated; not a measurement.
{"material": "amorphous SiO₂/largely crystalline HfO₂ with an oxide layer of 50% Ho and 50% Tl", "family": "dipole layers between amorphous silica and largely crystalline hafnia", "design": {"dopant": "Ho", "codopant": "Tl", "share": 50}, "added_cations_1e14_per_cm2": {"Ho": 3.63, "Tl": 3.63}, "method": "Learned potentials made this structure. NEP89 quenched the two films, and PET-MAD relaxed them, and then, with every mass set to 25 u, melted the middle of the stack at 5000 K, held it at 3200 K for 4.5 ps, cooled it to 1400 K in 9 ps and then to 100 K, and relaxed it. r²SCAN in our DFT code at 500 eV (PAW, Γ point, dipole correction) then relaxed it for up to 12 steps, towards 0.12 eV/Å. Atoms tagged 0 stayed where the potentials put them, and those tagged 2 moved as one body. The undoped stacks' and crystalline oxides' values were calculated beforehand in our DFT code, with the same PAW files. A threshold shift is the vacuum step of a blank, which is the same stack with a layer of HfO₂, less this stack's. The learned potential is poor for open 4f shells, so it melted Y in place of Ho, and only the DFT relaxation tells the two apart. There Ho is trivalent, with its 4f electrons held in the core, so their levels are left out of the gap.", "check_against_measurements": "This method missed its check: for six elements, differences between mean shifts were 0.32 V off, where 0.25 was allowed and predicting no change gives 0.44. That supports a large change's direction, and not its size. The other quantities are unchecked. No measured shift was compared for Ho. No measured shift was compared for Tl.", "limits": "There is no silicon channel, gate metal or fixed charge, and the layer was put at the interface by hand. The potentials have no explicit long-range electrostatics. PET-MAD's energies favour large dipoles more than r²SCAN's do, so it probably exaggerates differences between layers. The slab's free faces can set its gap. The melt's height is fixed by an assumed volume for each oxide, which the added thickness mostly repeats.", "note": "This is one small glass. Its step scatters from glass to glass by 0.6 to 1.2 V, depending on the layer, so only the mean of many is a prediction. A state's shares are as our DFT code divides it among the atoms, and another division would give other shares.", "caution": "Some of these results are doubtful; see the notes after them.", "zero_of_the_shifts": "The blank only adds HfO₂ to HfO₂, which should shift nothing, yet its vacuum step lies 0.26 ± 0.05 V from that of the stack with no layer, for an unknown cause. So the zero of these shifts is unsure by about that much, and those from the blank were mostly more negative than the measured ones.", "threshold_shift_of_all_cells_V": {"mean": -0.807, "standard_error": 0.076, "cells": 126, "mean_from_the_stack_with_no_layer": -0.536}, "r2SCAN": {"vacuum_step_hafnia_less_silica_eV": -0.927, "slab_gap_eV": 4.094, "highest_filled_state_shares": {"O": 0.64, "Si": 0.01, "Hf": 0.02, "Ho": 0.04, "Tl": 0.29}, "lowest_empty_state_shares": {"O": 0.41, "Si": 0.01, "Hf": 0.05, "Ho": 0.06, "Tl": 0.47}, "threshold_shift_V": -1.017, "largest_force_left_eV_per_angstrom": 0.098, "dopants": {"Ho": {"effective_coordination_number": 5.09, "oxygen_bond_angstrom": 2.228, "share_of_its_oxygens_on_Si": 0.47, "share_of_its_oxygens_on_Hf": 0.58}, "Tl": {"effective_coordination_number": 3.58, "oxygen_bond_angstrom": 2.553, "share_of_its_oxygens_on_Si": 0.79, "share_of_its_oxygens_on_Hf": 0.21}}, "Si_O_Si_bridges": 43, "oxygens_on_one_Si": 10, "O_O_bonds": 0}, "structure_from_the_learned_potentials": {"cell_angstrom": [10.5, 10.5, 29.0], "elements": "O O O O O Si Si O Si Si Si Si O O O O O O Si O O O Si O Si Si O Si Si O O O O O O Si O O O O Si O O O O Si Si Si O O O Si Si Si O O O O O O O Si O O O Si O O Si Si O O Hf Hf O Hf Hf O Hf O O O O O Hf O O O O Hf O O Hf Hf Hf Hf Hf O Hf O O Hf Hf O O O O O O O O Hf O O Hf O Hf O O O O O Hf O O Hf O O O O O Hf O O O O Hf O Hf O O O Hf O Ho Ho O Ho Tl O Ho Tl Tl O O O O Tl O O", "tags": "1110001010101101001111000100110001011100111010110101001111011100011100002121211222111211111221211111222121112222222222212111111221222111211212221111111111111111", "positions_angstrom": [[7.269, 0.59, 9.757], [1.038, 8.289, 9.335], [10.154, 2.27, 14.168], [3.056, 2.138, 5.257], [9.836, 2.84, 7.549], [6.588, 8.017, 8.506], [10.338, 8.386, 10.423], [6.633, 6.939, 7.302], [2.647, 8.251, 9.245], [5.746, 5.693, 6.814], [8.214, 4.116, 11.323], [9.728, 3.36, 5.995], [9.414, 9.693, 10.359], [0.585, 2.878, 11.693], [7.892, 8.933, 8.352], [2.978, 1.897, 11.121], [4.562, 0.267, 6.424], [6.863, 2.815, 7.49], [6.582, 6.754, 11.519], [1.626, 5.788, 16.054], [7.695, 2.597, 11.33], [6.496, 7.416, 10.017], [1.737, 2.535, 6.09], [1.404, 1.349, 7.166], [3.181, 6.99, 6.67], [10.197, 5.667, 9.878], [0.522, 5.616, 8.499], [4.098, 9.515, 7.291], [0.042, 3.389, 13.106], [5.48, 1.102, 11.768], [2.936, 9.624, 8.442], [5.341, 8.984, 8.18], [10.031, 4.957, 6.12], [1.163, 0.328, 12.087], [1.696, 6.51, 6.268], [1.357, 1.563, 11.115], [3.322, 8.155, 10.692], [0.535, 8.194, 11.867], [3.284, 7.019, 8.304], [5.412, 4.876, 8.175], [4.141, 1.977, 12.309], [0.72, 1.514, 9.613], [6.969, 5.148, 11.335], [1.871, 3.975, 6.859], [8.842, 4.282, 15.798], [6.883, 3.196, 5.895], [0.898, 6.692, 12.427], [1.997, 4.494, 15.178], [3.531, 8.483, 6.168], [2.501, 6.654, 12.726], [0.426, 2.668, 5.135], [3.667, 7.7, 12.221], [5.512, 3.273, 8.29], [0.095, 1.511, 8.122], [9.415, 7.081, 10.044], [3.69, 8.907, 13.263], [0.722, 5.655, 11.153], [10.426, 6.552, 13.663], [6.562, 4.777, 5.765], [4.581, 3.504, 12.428], [9.139, 4.263, 12.698], [8.481, 10.201, 9.131], [9.449, 0.382, 8.024], [4.343, 6.039, 6.09], [8.344, 2.953, 5.287], [6.519, 1.698, 10.671], [5.606, 2.715, 9.774], [5.022, 6.787, 12.094], [0.892, 5.282, 6.96], [4.426, 1.811, 6.048], [4.299, 2.592, 7.471], [5.72, 2.302, 5.2], [7.271, 1.778, 23.435], [0.063, 2.978, 19.75], [2.018, 0.634, 23.855], [9.015, 0.274, 18.453], [3.77, 1.784, 23.435], [5.531, 9.507, 20.16], [10.03, 2.701, 16.151], [2.015, 5.888, 23.863], [0.267, 3.038, 21.856], [9.018, 8.328, 23.804], [8.879, 6.88, 16.147], [8.982, 1.64, 19.995], [3.874, 2.954, 19.692], [5.522, 0.634, 23.858], [2.188, 0.334, 16.082], [2.104, 6.973, 19.834], [3.374, 1.56, 18.333], [7.308, 2.893, 19.658], [7.346, 1.51, 18.18], [0.265, 5.563, 22.048], [3.765, 7.038, 23.433], [2.023, 10.498, 18.083], [9.018, 9.695, 22.326], [5.599, 5.576, 18.678], [7.138, 8.248, 19.741], [5.534, 4.249, 20.234], [8.862, 5.489, 17.608], [5.504, 6.977, 20.139], [9.015, 5.886, 23.865], [0.267, 1.781, 23.436], [5.519, 9.699, 22.33], [5.297, 0.823, 16.408], [5.517, 5.89, 23.862], [2.034, 9.507, 20.117], [9.441, 0.925, 16.648], [1.973, 3.907, 20.035], [7.27, 0.313, 22.037], [5.517, 3.076, 23.81], [9.018, 3.072, 23.818], [2.017, 9.702, 22.326], [2.014, 8.329, 23.798], [0.267, 8.289, 21.846], [7.268, 7.035, 23.435], [0.267, 0.316, 22.04], [9.017, 4.445, 22.343], [7.277, 3.036, 21.857], [5.514, 8.33, 23.804], [3.85, 9.488, 18.173], [3.768, 8.29, 21.846], [8.953, 4.213, 20.234], [0.407, 8.103, 19.712], [4.04, 4.158, 18.12], [10.263, 3.878, 17.945], [5.602, 0.34, 18.312], [4.015, 6.728, 18.104], [7.272, 8.285, 21.848], [3.767, 5.562, 22.049], [3.572, 4.173, 15.071], [3.771, 0.316, 22.042], [5.518, 4.45, 22.34], [2.019, 3.075, 23.81], [7.258, 9.544, 18.192], [7.16, 4.269, 18.121], [5.511, 1.75, 19.827], [0.266, 7.037, 23.432], [10.364, 6.516, 18.599], [3.808, 8.113, 19.663], [9.016, 0.629, 23.856], [9.032, 9.155, 20.127], [7.27, 5.562, 22.049], [2.015, 4.448, 22.339], [3.769, 3.038, 21.853], [2.102, 10.248, 13.9], [2.097, 5.497, 18.213], [1.204, 4.34, 13.742], [3.606, 2.097, 16.058], [6.097, 9.871, 14.582], [3.606, 1.349, 13.725], [8.488, 5.976, 14.269], [0.407, 8.019, 15.69], [5.533, 4.734, 14.093], [7.384, 6.714, 18.478], [9.142, 4.454, 10.034], [0.28, 9.318, 18.106], [0.655, 1.341, 18.759], [3.374, 4.634, 10.578], [1.53, 3.161, 16.056], [7.527, 7.27, 12.686]]}, "structure_after_r2SCAN": {"cell_angstrom": [10.5, 10.5, 29.0], "elements": "O O O O O Si Si O Si Si Si Si O O O O O O Si O O O Si O Si Si O Si Si O O O O O O Si O O O O Si O O O O Si Si Si O O O Si Si Si O O O O O O O Si O O O Si O O Si Si O O Hf Hf O Hf Hf O Hf O O O O O Hf O O O O Hf O O Hf Hf Hf Hf Hf O Hf O O Hf Hf O O O O O O O O Hf O O Hf O Hf O O O O O Hf O O Hf O O O O O Hf O O O O Hf O Hf O O O Hf O Ho Ho O Ho Tl O Ho Tl Tl O O O O Tl O O", "tags": "1110001010101101001111000100110001011100111010110101001111011100011100002121211222111211111221211111222121112222222222212111111221222111211212221111111111111111", "positions_angstrom": [[7.243, 0.573, 9.749], [1.018, 8.295, 9.304], [10.026, 2.258, 14.07], [3.056, 2.138, 5.257], [9.836, 2.84, 7.549], [6.588, 8.017, 8.506], [10.326, 8.388, 10.4], [6.633, 6.939, 7.302], [2.628, 8.25, 9.234], [5.746, 5.693, 6.814], [8.156, 4.115, 11.261], [9.728, 3.36, 5.995], [9.406, 9.7, 10.354], [0.52, 2.861, 11.632], [7.892, 8.933, 8.352], [2.949, 1.92, 11.102], [4.562, 0.267, 6.424], [6.863, 2.815, 7.49], [6.516, 6.731, 11.487], [1.438, 5.779, 15.969], [7.669, 2.587, 11.29], [6.466, 7.407, 10.0], [1.737, 2.535, 6.09], [1.404, 1.349, 7.166], [3.181, 6.99, 6.67], [10.163, 5.668, 9.857], [0.522, 5.616, 8.499], [4.098, 9.515, 7.291], [-0.052, 3.376, 13.03], [5.44, 1.104, 11.761], [2.936, 9.624, 8.442], [5.341, 8.984, 8.18], [10.031, 4.957, 6.12], [1.155, 0.318, 12.06], [1.696, 6.51, 6.268], [1.337, 1.56, 11.101], [3.282, 8.165, 10.687], [0.522, 8.183, 11.84], [3.284, 7.019, 8.304], [5.412, 4.876, 8.175], [4.102, 1.981, 12.302], [0.728, 1.495, 9.596], [6.904, 5.13, 11.295], [1.871, 3.975, 6.859], [8.635, 4.238, 15.653], [6.883, 3.196, 5.895], [0.852, 6.675, 12.404], [1.835, 4.482, 15.118], [3.531, 8.483, 6.168], [2.453, 6.65, 12.716], [0.426, 2.668, 5.135], [3.629, 7.684, 12.204], [5.512, 3.273, 8.29], [0.095, 1.511, 8.122], [9.396, 7.089, 10.018], [3.701, 8.887, 13.242], [0.688, 5.643, 11.126], [10.328, 6.529, 13.594], [6.562, 4.777, 5.765], [4.553, 3.503, 12.431], [9.075, 4.273, 12.624], [8.473, 10.205, 9.127], [9.449, 0.382, 8.024], [4.343, 6.039, 6.09], [8.344, 2.953, 5.287], [6.486, 1.68, 10.661], [5.582, 2.7, 9.765], [4.956, 6.744, 12.044], [0.892, 5.282, 6.96], [4.426, 1.811, 6.048], [4.299, 2.592, 7.471], [5.72, 2.302, 5.2], [6.956, 1.69, 23.269], [-0.24, 2.899, 19.596], [1.703, 0.547, 23.688], [8.705, 0.208, 18.277], [3.455, 1.697, 23.268], [5.222, 9.419, 19.995], [9.82, 2.663, 16.046], [1.7, 5.8, 23.696], [-0.048, 2.95, 21.69], [8.703, 8.24, 23.638], [8.684, 6.843, 16.045], [8.692, 1.568, 19.823], [3.575, 2.878, 19.547], [5.207, 0.547, 23.692], [1.945, 0.36, 15.947], [1.792, 6.903, 19.688], [3.079, 1.457, 18.23], [7.0, 2.816, 19.499], [7.033, 1.416, 18.051], [-0.05, 5.476, 21.882], [3.45, 6.95, 23.266], [1.727, 10.428, 17.92], [8.703, 9.608, 22.159], [5.294, 5.492, 18.501], [6.834, 8.167, 19.568], [5.223, 4.179, 20.062], [8.583, 5.428, 17.474], [5.201, 6.895, 19.957], [8.7, 5.798, 23.699], [-0.048, 1.693, 23.269], [5.204, 9.612, 22.163], [5.011, 0.765, 16.303], [5.202, 5.803, 23.695], [1.72, 9.439, 19.946], [9.112, 0.905, 16.48], [1.673, 3.828, 19.884], [6.955, 0.225, 21.871], [5.202, 2.989, 23.643], [8.704, 2.985, 23.651], [1.702, 9.614, 22.16], [1.699, 8.242, 23.632], [-0.048, 8.202, 21.679], [6.953, 6.948, 23.268], [-0.048, 0.229, 21.873], [8.702, 4.358, 22.176], [6.962, 2.948, 21.69], [5.199, 8.243, 23.638], [3.54, 9.388, 18.001], [3.453, 8.202, 21.68], [8.644, 4.138, 20.059], [0.099, 8.043, 19.556], [3.739, 4.036, 17.941], [10.013, 3.844, 17.811], [5.289, 0.253, 18.196], [3.683, 6.616, 17.961], [6.957, 8.197, 21.682], [3.452, 5.475, 21.883], [3.405, 4.14, 15.013], [3.456, 0.228, 21.876], [5.203, 4.363, 22.174], [1.704, 2.988, 23.643], [6.945, 9.454, 18.016], [6.861, 4.178, 17.949], [5.208, 1.677, 19.687], [-0.049, 6.95, 23.265], [10.068, 6.438, 18.481], [3.497, 8.016, 19.494], [8.701, 0.542, 23.689], [8.721, 9.09, 19.958], [6.955, 5.474, 21.882], [1.7, 4.361, 22.172], [3.454, 2.95, 21.686], [2.1, 10.198, 13.84], [1.775, 5.403, 18.111], [1.103, 4.332, 13.656], [3.373, 2.101, 16.022], [6.168, 10.08, 14.525], [3.535, 1.335, 13.691], [8.393, 5.964, 14.168], [0.215, 8.03, 15.592], [5.369, 4.808, 14.134], [7.084, 6.632, 18.312], [9.085, 4.468, 9.975], [-0.021, 9.248, 17.935], [0.353, 1.296, 18.546], [3.333, 4.626, 10.578], [1.326, 3.168, 15.99], [7.46, 7.274, 12.634]]}, "notes_on_the_results": {"known_limit": "Where our DFT code holds a lanthanide's 4f shell in the core, it uses pslibrary's PAW files with an added f projector. That projector was set by agreement with VASP, so a repeat in VASP isn't wholly independent. "}, "run_times": ["melt and quench of 2 cells with the learned potential PET-MAD, 64 runs (160 atoms): 2,707 to 10,926 s each on 4 vCPUs (AMD EPYC, Intel Xeon).", "r²SCAN relaxation in our DFT code, 126 runs (160 atoms): 123 to 1,698 s each on 16 vCPUs (AMD EPYC, Intel Xeon).", "HSE06 single point in our DFT code, 4 runs (160 atoms): 469 to 783 s each on 16 vCPUs (AMD EPYC, Intel Xeon)."]}